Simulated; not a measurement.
{"material": "Al0.83Sc0.17N with Gd on 8.33% of the cation sites, stress-free", "wanted": "its permittivity, stiffness and piezoelectric constants", "series": ["Wurtzites with 4 Gd on cation sites, in a cell of 48 formula units, stress-free: the host changes", "Al0.83Sc0.17N with 4 X on cation sites, in a cell of 48 formula units, stress-free: the element X changes", "Al0.83Sc0.17N with n Gd on cation sites, in a cell of 48 formula units, stress-free: the number n changes"], "method": "Plane-wave PAW DFT in our DFT code, at 0 K, in a neutral periodic cell of 48 formula units, Al36Sc8Gd4N48, with a smooth cutoff centred at 570 eV (510 in HSE06). Structures were searched with the learned potential PET-MAD, and relaxed on the forces of r²SCAN+rVV10. The cations are in one fixed quasi-random arrangement. The cell's a and c are relaxed, and it keeps its hexagonal shape. The 4f shell of Gd is held in the core. Values in r²SCAN, PBEsol, LDA and HSE06 are each relaxed again in that functional, on its own lattice. Gaps are between the last filled and the first empty level on four k-points that include Γ, after a search for lower electronic states. Optical permittivities and Born charges are by perturbation theory, on k-points that our DFT code refines. The ions' harmonic response, the stiffness and the Berry phases are by finite differences on the k-point (¼, ¼, ¼), and in HSE06 on those four points.", "definitions": "Permittivities are relative and at fixed strain, stiffnesses are at fixed field, and piezoelectric constants are the proper ones. All are those of one domain, with no part from moving walls, hopping defects or a change of phase. Axis 3 is c, from a cation to the anion that it bonds along c, and the tensors are averaged about it. d33f = e33/C33 and e31f = e31 − e33·C13/C33 are a clamped film's, kt² = e33²/(e33² + ε₀·ε33·C33), and the sound speed is the longitudinal one at open circuit. The effective polar frequency is that at which one vibration with all the Born charges' strength would give the ions' part of the permittivity. The shifts are means along axis 3, for a field or a strain along it, and linearity is tested only there. Coordinations are Hoppe's effective ones.", "known_errors": ["Mean errors of r²SCAN+rVV10 against measurements at room temperature, with marks that were set beforehand: undoped wurtzites' stiffness, 5% on 15 values (mark 10%); undoped wurtzites' piezoelectric constants, 17% on 6 values (mark 20%); undoped wurtzites' static permittivity, 8% on 5 values (mark 15%); AlScN's stiffness, 5% on 14 values (mark 10%) and 8% on 6 changes with doping (mark 50%); AlScN's piezoelectric constants e, 10% on 11 values (mark 20%) and 22% on 2 changes with doping (mark 50%); AlScN's piezoelectric constants d, 13% on 7 values (mark 30%); d33 in wurtzite alloys other than AlScN, 57% on 4 values (mark 30%), which misses; their gain in d33, 37% on 6 changes with doping (mark 50%); AlN alloys' coupling, 36% on 7 values (mark 30%) and 65% on 2 changes with doping (mark 50%), which misses; AlN alloys' sound speed, 6% on 5 values (mark 7%) and 20% on 3 changes with doping (mark 50%); AlN alloys' static permittivity, 19% on 8 values (mark 20%); wurtzites' optical permittivity, 12% on 11 values (mark 10%) and 37% on 5 changes with doping (mark 50%), which misses.", "For AlN and its alloys alone, the sizes were off by these amounts: static permittivity −35 to +15% (9 values); constants e −13 to +24% (14 values); constants d −22 to +28% (9 values); coupling −4 to +94% (7 values); stiffness −16 to +14% (19 values); optical permittivity −6 to −3% (3 values).", "Most alloys' measured values are films' or resonators', and laboratories differ by up to about half, so that error may not all be the method's. Strained films, GaN's piezoelectric constants and hosts other than AlN, GaN and ZnO weren't checked against measurements.", "Against denser k-meshes, in three alloys, the semilocal permittivities, stiffnesses and e33 moved by 0.2% at most, and the shears' e by under 2%.", "In 8 polar cells VASP, along our DFT code's patterns of shifts, differed on average by 12.6% in the ions' part of ε33, 1.2% in e33 and 0.3% in C33.", "In 12 nitride alloys, the standard deviation between two or three quasi-random arrangements was 0 to 8% in e33, 1 to 12% in d33f and 0 to 5% in ε33."], "phases": {"wurtzite": {"static_permittivity_33": {"r²SCAN+rVV10": 12.19, "r²SCAN": 12.22, "PBEsol": 13.01, "LDA": 12.77, "HSE06": 12.1}, "static_permittivity_11": {"r²SCAN+rVV10": 9.39, "r²SCAN": 9.43, "PBEsol": 9.93, "LDA": 9.75, "HSE06": 9.22}, "optical_permittivity_33": {"r²SCAN+rVV10": 5.1, "r²SCAN": 5.08, "PBEsol": 5.59, "LDA": 5.52, "HSE06": 4.89}, "optical_permittivity_11": {"r²SCAN+rVV10": 4.92, "r²SCAN": 4.9, "PBEsol": 5.35, "LDA": 5.3, "HSE06": 4.71}, "e33_C_per_m2": {"r²SCAN+rVV10": 2.09, "r²SCAN": 2.01, "PBEsol": 2.2, "LDA": 2.31, "HSE06": 2.1}, "e31_C_per_m2": {"r²SCAN+rVV10": -0.7, "r²SCAN": -0.68, "PBEsol": -0.73, "LDA": -0.76, "HSE06": -0.7}, "e15_C_per_m2": {"r²SCAN+rVV10": -0.33, "r²SCAN": -0.31, "PBEsol": -0.33, "LDA": -0.35, "HSE06": -0.31}, "d33_pm_per_V": {"r²SCAN+rVV10": 13.3, "r²SCAN": 12.6, "PBEsol": 16.3, "LDA": 16.8, "HSE06": 13.6}, "d31_pm_per_V": {"r²SCAN+rVV10": -5.2, "r²SCAN": -4.9, "PBEsol": -6.3, "LDA": -6.5, "HSE06": -5.3}, "d15_pm_per_V": {"r²SCAN+rVV10": -3.4, "r²SCAN": -3.2, "PBEsol": -3.7, "LDA": -3.8, "HSE06": -3.2}, "d33f_pm_per_V": {"r²SCAN+rVV10": 8.21, "r²SCAN": 7.89, "PBEsol": 9.56, "LDA": 9.68, "HSE06": 8.37}, "e31f_C_per_m2": {"r²SCAN+rVV10": -1.73, "r²SCAN": -1.64, "PBEsol": -1.91, "LDA": -2.03, "HSE06": -1.74}, "thickness_coupling_kt2_percent": {"r²SCAN+rVV10": 13.7, "r²SCAN": 12.8, "PBEsol": 15.5, "LDA": 16.5, "HSE06": 14.1}, "C33_GPa": {"r²SCAN+rVV10": 254, "r²SCAN": 255, "PBEsol": 230, "LDA": 239, "HSE06": 251}, "C11_GPa": {"r²SCAN+rVV10": 306, "r²SCAN": 305, "PBEsol": 289, "LDA": 302, "HSE06": 308}, "C12_GPa": {"r²SCAN+rVV10": 148, "r²SCAN": 144, "PBEsol": 144, "LDA": 153, "HSE06": 146}, "C13_GPa": {"r²SCAN+rVV10": 124, "r²SCAN": 122, "PBEsol": 123, "LDA": 130, "HSE06": 124}, "C44_GPa": {"r²SCAN+rVV10": 96, "r²SCAN": 96, "PBEsol": 89, "LDA": 93, "HSE06": 98}, "sound_speed_along_c_km_per_s": {"r²SCAN+rVV10": 8.63, "r²SCAN": 8.62, "PBEsol": 8.32, "LDA": 8.41, "HSE06": 8.61}, "gap_eV": {"r²SCAN+rVV10": 3.68, "r²SCAN": 3.71, "PBEsol": 3.23, "LDA": 3.21, "HSE06": 4.54}, "lattice_constants_A": {"r²SCAN+rVV10": [3.247, 5.049], "r²SCAN": [3.251, 5.062], "PBEsol": [3.253, 5.041], "LDA": [3.228, 4.995], "HSE06": [3.25, 5.047]}, "what_explains_them_in_r²SCAN+rVV10": {"c_over_a": 1.555, "mean_u": 0.3903, "least_and_most_buckling_of_a_column_A": [0.29, 0.66], "volume_per_cation_site_A3": 23.05, "density_g_per_cm3": 3.95, "by_element": {"Al": {"coordination": 4.0, "bond_A": 1.909, "bader_charge_e": 2.49, "born_charge_11_33_e": [2.62, 2.73], "shift_against_N_pm_per_MV_per_cm": 0.26, "shift_against_N_pm_per_percent_of_strain": 0.93}, "Gd": {"coordination": 4.1, "bond_A": 2.221, "bader_charge_e": 1.85, "born_charge_11_33_e": [3.06, 3.34], "shift_against_N_pm_per_MV_per_cm": 0.38, "shift_against_N_pm_per_percent_of_strain": 2.06}, "Sc": {"coordination": 3.9, "bond_A": 2.076, "bader_charge_e": 1.88, "born_charge_11_33_e": [3.03, 3.3], "shift_against_N_pm_per_MV_per_cm": 0.46, "shift_against_N_pm_per_percent_of_strain": 2.41}, "N": {"coordination": 3.7, "bond_A": 1.937, "bader_charge_e": -2.34, "born_charge_11_33_e": [-2.72, -2.88]}}, "largest_shear_stress_that_the_held_shape_leaves_GPa": 0.8, "effective_polar_frequency_11_33_per_cm": [603, 505], "ions'_part_of_the_permittivity_33": {"linear": 7.09, "between fields of ±1 MV/cm": 7.08}, "with_the_ions_clamped": {"e33_C_per_m2": -0.52, "C33_GPa": 386}, "ions'_part_of_e33_C_per_m2": {"linear": 2.6, "between strains of ±0.5%": 2.61}}}}, "changes": {"from": "AlN with Sc on 16.7% of the cation sites, stress-free", "the wurtzite phase's static permittivity along c": {"r²SCAN+rVV10": 1.27, "r²SCAN": 1.28, "PBEsol": 1.35, "LDA": 1.36, "HSE06": 1.24, "methods_agree_on_the_sign": "yes"}, "the wurtzite phase's e33, in C/m²": {"r²SCAN+rVV10": 0.1, "r²SCAN": 0.09, "PBEsol": 0.12, "LDA": 0.13, "HSE06": 0.09, "methods_agree_on_the_sign": "yes"}, "the wurtzite phase's d33 with its plane clamped, in pm/V": {"r²SCAN+rVV10": 1.23, "r²SCAN": 1.18, "PBEsol": 1.57, "LDA": 1.58, "HSE06": 1.26, "methods_agree_on_the_sign": "yes"}, "the wurtzite phase's thickness coupling kt², in %": {"r²SCAN+rVV10": 1.1, "r²SCAN": 1.0, "PBEsol": 1.7, "LDA": 1.6, "HSE06": 1.2, "methods_agree_on_the_sign": "yes"}, "the wurtzite phase's C33, in GPa": {"r²SCAN+rVV10": -31, "r²SCAN": -32, "PBEsol": -30, "LDA": -30, "HSE06": -32, "methods_agree_on_the_sign": "yes"}}, "r²SCAN+rVV10_structure_of_the_wurtzite_phase": {"cell_A": [[9.741, 0.0, 0.0], [0.0, 11.248, 0.0], [0.0, 0.0, 10.099]], "fractional_positions": {"Al": "0.0053 0.0005 0.0008; 0.1651 0.2440 0.0086; 0.0001 0.1591 0.2509; 0.1637 0.4013 0.2548; 0.9961 0.9970 0.4998; 0.1617 0.2402 0.4961; 0.0013 0.1491 0.7483; 0.0070 0.4951 0.0126; 0.1690 0.7570 0.9952; 0.1659 0.9268 0.2486; 0.9988 0.5040 0.5046; 0.1613 0.7569 0.5097; 0.9984 0.6769 0.7543; 0.1647 0.9199 0.7526; 0.3274 0.0009 0.0033; 0.4934 0.2468 0.9996; 0.3350 0.1699 0.2489; 0.5030 0.4053 0.2612; 0.5038 0.2415 0.4991; 0.3325 0.1524 0.7511; 0.3271 0.4913 0.0200; 0.4973 0.7629 0.9993; 0.5031 0.9267 0.2507; 0.5044 0.7585 0.5042; 0.4979 0.9201 0.7507; 0.8390 0.2425 0.0047; 0.6652 0.1630 0.2521; 0.6708 0.9981 0.5028; 0.8342 0.2365 0.4998; 0.6665 0.1569 0.7470; 0.8351 0.7641 0.9933; 0.8306 0.9277 0.2514; 0.6679 0.5050 0.5066; 0.8350 0.7540 0.5119; 0.6681 0.6858 0.7473; 0.8383 0.9187 0.7488", "Gd": "0.1722 0.4065 0.7510; 0.0011 0.6774 0.2440; 0.8364 0.4077 0.7401; 0.6579 0.5065 0.9904", "Sc": "0.3319 0.0000 0.4912; 0.4964 0.4080 0.7337; 0.3368 0.6765 0.2370; 0.3320 0.5020 0.4742; 0.3380 0.6728 0.7482; 0.6672 0.0010 0.9913; 0.8326 0.4059 0.2542; 0.6638 0.6790 0.2539", "N": "0.9999 0.0007 0.1906; 0.1647 0.2399 0.1964; 0.9980 0.1592 0.4382; 0.1478 0.4048 0.4473; 0.0013 0.9920 0.6885; 0.1660 0.2162 0.6818; 0.0035 0.1633 0.9408; 0.1671 0.4116 0.9735; 0.0108 0.4856 0.1980; 0.1794 0.7767 0.1770; 0.9985 0.6700 0.4644; 0.1505 0.9131 0.4362; 0.0061 0.5236 0.6889; 0.1570 0.7610 0.6992; 0.0002 0.6666 0.9525; 0.1668 0.9206 0.9415; 0.3344 0.0068 0.1988; 0.5025 0.2466 0.1919; 0.3344 0.1797 0.4347; 0.5178 0.4058 0.4525; 0.3320 0.9927 0.6973; 0.4986 0.2251 0.6859; 0.3289 0.1631 0.9442; 0.4678 0.4036 0.9405; 0.3336 0.4829 0.2169; 0.5017 0.7725 0.1842; 0.3325 0.6893 0.4493; 0.5153 0.9161 0.4386; 0.3412 0.5080 0.6736; 0.5104 0.7649 0.6895; 0.3357 0.6604 0.9654; 0.4818 0.9193 0.9384; 0.6655 0.0053 0.1976; 0.8334 0.2296 0.1928; 0.6675 0.1614 0.4416; 0.8326 0.4125 0.4713; 0.6673 0.9944 0.6986; 0.8358 0.2146 0.6832; 0.6661 0.1820 0.9358; 0.8539 0.4054 0.9665; 0.6539 0.4987 0.2117; 0.8203 0.7762 0.1777; 0.6696 0.6705 0.4601; 0.8328 0.9163 0.4439; 0.6568 0.5226 0.7015; 0.8359 0.7576 0.6987; 0.6654 0.7009 0.9358; 0.8513 0.9213 0.9346"}}, "run_times": ["one phase's search with PET-MAD, and its r²SCAN+rVV10 relaxations in our DFT code, 2 runs (96 atoms): 145 to 304 s each on 8 vCPUs (AMD EPYC).", "r²SCAN+rVV10 relaxations and responses to fields and strains, for 1 phase, in our DFT code (96 atoms): 984 s on 16 vCPUs (AMD EPYC).", "the phases relaxed again in r²SCAN, in our DFT code, with steps from PET-MAD (96 atoms): 50 s on 8 vCPUs (AMD EPYC).", "r²SCAN relaxations and responses to fields and strains, for 1 phase, in our DFT code (96 atoms): 513 s on 16 vCPUs (AMD EPYC).", "the phases relaxed again in PBEsol, in our DFT code, with steps from PET-MAD (96 atoms): 43 s on 8 vCPUs (AMD EPYC).", "PBEsol relaxations and responses to fields and strains, for 1 phase, in our DFT code (96 atoms): 406 s on 16 vCPUs (AMD EPYC).", "the phases relaxed again in LDA, in our DFT code, with steps from PET-MAD (96 atoms): 58 s on 8 vCPUs (AMD EPYC).", "LDA relaxations and responses to fields and strains, for 1 phase, in our DFT code (96 atoms): 297 s on 16 vCPUs (AMD EPYC).", "HSE06 relaxations and responses to fields and strains, for 1 phase, in our DFT code (96 atoms): 128 s on one H200."]}